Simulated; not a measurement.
{"formula": "MgRhGe", "space_group": "Pnma", "property": "optical response and colour of a metal", "method": {"name": "r²SCAN", "program": "dft", "known_error": "In our tests on 21 metals, its reflectance near 633 nm missed the measured one by 4 percentage points in the median, but by 19 to 28 in copper, TiN and AuAl₂, and in an earlier test by 38 in VN."}, "notes": ["The spectrum is that of independent particles, without local fields or spin–orbit coupling. The free electrons' damping isn't calculated, but taken as 0.1 eV. The transitions between bands are smeared by 0.1 eV, and their lifetimes, which would smooth peaks and dips, are left out.", "A reflectance is a flat surface's at normal incidence, and the colour is that of its mirror reflection in daylight. They and ε are means over polarisations. The film is free-standing and has that mean ε, and the sunlight is AM1.5G. The sphere is far smaller than the wavelength, and a value for a range is a mean over photon energy.", "The lowest plasmon is taken as the first energy at which ε₁ rises through zero with an ε₂ under 2, or under 5 if that zero is sharp. The strongest peak of energy loss can lie far higher. Over 8 eV ε₁ often grazes zero, so the plasmon can be many eV wide, and another zero could have counted. Its energy hasn't been tested against measurement."], "values": {"unscreened_plasma_energy_of_free_electrons_eV": 4.31, "least_unscreened_plasma_energy_over_polarisations_eV": 3.34, "polarisation_of_plasmon_and_onset": "along b", "lowest_plasmon_eV": 17.71, "interband_onset_eV": null, "reflectance_percent": {"450 nm": 48, "550 nm": 51, "633 nm": 56, "650 nm": 58}, "permittivity_at_633_nm": {"ε1": -4.4, "ε2": 17}, "interband_ε2": {"0.5 eV": 46, "0.75 eV": 23, "1 eV": 17, "1.25 eV": 25, "1.5 eV": 30, "2 eV": 16, "3 eV": 10, "5 eV": 7.7}, "plasmonic_quality_−ε1/ε2_at_633_nm": 0.27, "colour_CIELAB": {"L*": 77, "a*": 4, "b*": 5, "C*": 6}, "sunlight_absorbed_by_an_opaque_piece_percent": 44, "daylight_through_a_10_nm_film_percent": 31, "width_of_hyperbolic_range_eV": 0.0, "absorption_of_a_small_sphere_in_water_um2_per_um3": {"400 to 700 nm": 18, "700 to 1350 nm": 5.2}, "mean_interband_ε2_from_800_to_2500_nm": 26}, "structure": {"cell": {"a": 6.629, "b": 4.09, "c": 7.186}, "sites": [["Mg", "4c", 0.0113, 0.25, 0.1744], ["Rh", "4c", 0.1556, 0.25, 0.5463], ["Ge", "4c", 0.2892, 0.25, 0.8693]], "relaxed_in": "r²SCAN", "starting_structure": "a calculated one from the Alexandria database"}, "ground_state": {"method": "r²SCAN", "program": "dft", "energy_above_hull_meV_per_atom": 0, "magnetic_order": "none"}, "notes_on_the_results": {"notes": ["The free electrons' plasma energy is 4.31 eV (3.3 along a, 5.4 along b and 3.9 along c). The plasmon is given for light polarised along b, where the crystal conducts best. That polarisation's ε₁ first rises through zero at 4.01 eV, but with an ε₂ of 7.4 that is too damped to count as a plasmon. The lowest zero that is sharp, or has little loss, is the plasmon at 17.71 eV.", "Up to 8 eV, the mean ε₂ of the transitions between bands has a local peak of 31 at 1.4 eV. For light polarised along b, the ε₂ of the transitions between bands is already over 1 at 0.3 eV, the lowest energy that is looked at, so no onset is given. A clear window, in which it stays under 1 just above the plasmon, is looked for only where the plasmon lies under 5 eV.", "At 633 nm, by axis, ε is 1.1 + 14i along a, −6.6 + 15i along b and −7.8 + 21i along c. Depending on the polarisation, it reflects 46% along a, 59% along b and 62% along c, a contrast of 16 points.", "The absorption of a small sphere of it in water has no strong, clear peak between 0.5 and 5 eV, but rises to 61 μm² per μm³ by 5 eV. The sphere's plasmon needs ε₁ near −3.5 and a small ε₂.", "From 1.87 eV to 4.00 eV, ε₁ is negative for one polarisation and positive for another, and that is the widest of several such stretches. But to count as hyperbolic it has to be larger in size than ε₂ in both, and no such range is 0.05 eV wide. Within that stretch it comes nearest at 2.80 eV, where ε is 3.4 + 9.9i along a, −4.0 + 12i along b and −3.1 + 14i along c."]}, "run_times": {"this_property": ["r²SCAN single point with independent-particle optics (12 atoms, 320 k-points, 160-point k-mesh for the optics, 163 bands, k·p interpolation between the k-points): 2.6 min on 4 vCPUs (AMD EPYC)."]}}